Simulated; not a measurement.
{"formula": "HgCd2SeS2", "space_group": "Cmc2_1", "property": "surface energy and band edges", "of": {"face": "(1 0 0)", "terminations": ["CdS, with CdS at 2.00 Å beneath it as cut", "HgSe, with CdS at 2.16 Å beneath it as cut"]}, "method": {"name": "r²SCAN+rVV10 on a slab, with HSE06 for the band edges that are marked so", "program": "dft", "known_error": "In our tests on ten faces, ionisation energies were on average 0.4 eV off in HSE06 and 0.8 in r²SCAN, and up to 1.1 and 1.7 too low (MgO), and seven faces' affinities 0.3 and 0.4 eV off on average, and up to 0.9 and 1.2; the surface energy is untested."}, "notes": ["The cut breaks 4.0 Cd–Se (2.64 Å) and 4.0 Hg–S (2.56 Å) bonds per nm², for the two new faces together.", "The slab's two sides differ, so its energy and stress are their means, and any pair of numbers is in the order of the terminations.", "The slab is bare and stoichiometric. A learned potential (PET-OMat) chose its cut and starting positions, from which r²SCAN+rVV10 relaxed it, with its middle held. A reconstruction may have been missed.", "The values leave out spin–orbit coupling.", "The remaining notes are on the crystal's structure and ground state.", "Without spin–orbit coupling, a narrow gap in r²SCAN+rVV10 of a compound of Sb, Te, Hg or Tl can be too wide as well as too narrow."], "structure": {"cell": {"a": 12.623, "b": 7.278, "c": 6.87}, "sites": [["Hg", "4a", 0, 0.1774, 0], ["Cd", "8b", 0.1722, 0.3383, 0.4831], ["Se", "4a", 0, 0.1718, 0.6115], ["S", "8b", 0.1696, 0.3363, 0.114]], "relaxed_in": "r²SCAN+rVV10", "starting_structure": "a calculated one from the Alexandria database", "slab": {"atoms": 36, "thickness_A": 18.9, "surface_cell": {"a": 6.87, "b": 7.28, "gamma": 90.0}}}, "values": {"mean_surface_energy_J_per_m2": 0.39, "ionisation_energy_eV": [6.08, 5.95], "electron_affinity_eV": [5.27, 5.14], "ionisation_energy_hse06_eV": [6.41, 6.27], "electron_affinity_hse06_eV": [5.02, 4.88], "mean_tensile_surface_stress_averaged_over_directions_N_per_m": 0.3, "outer_atoms_move_out_from_slab_middle_A": [{"S": 0.13, "Cd": -0.48}, {"Hg": -0.5, "Se": 0.2}]}, "ground_state": {"method": "r²SCAN+rVV10", "program": "dft", "energy_above_hull_meV_per_atom": 29, "magnetic_order": "none"}, "run_times": {"this_property": ["The learned potential PET-OMat, first guess at the structure, which DFT may not use (12 atoms): 9 s on 4 vCPUs (AMD EPYC).", "The learned potential PET-OMat, screening and relaxations of candidate slabs, 3 runs (at most 128 atoms): from 46 s (1 face) to 7.8 min (12 faces) on 16 vCPUs, summing to 9.9 min.", "r²SCAN+rVV10 single point, 8 runs (cell with vacuum): from 27 s (36 atoms, 6 k-points) to 1.7 min (60 atoms, 15 k-points) on 16 vCPUs, summing to 6.5 min.", "r²SCAN+rVV10 single point, 5 runs: from 55 s (24 atoms, 9 k-points, cell with vacuum) to 76 s (12 atoms, 150 k-points) on 4 vCPUs (AMD EPYC), summing to 5.3 min.", "r²SCAN+rVV10 relaxation in a fixed cell, 6 runs (cell with vacuum): from 39 s (24 atoms, 16 k-points, 4 steps) to 2.8 min (60 atoms, 8 k-points, 6 steps) on 16 vCPUs (AMD EPYC), summing to 7.9 min.", "r²SCAN+rVV10 single point with band energies, 3 runs (cell with vacuum): from 77 s (36 atoms, 20 k-points, bands at 16 k-points) to 3.0 min (60 atoms, 15 k-points, bands at 14 k-points) on 16 vCPUs (AMD EPYC), summing to 5.6 min.", "r²SCAN+rVV10 single point with band energies, 2 runs (12 atoms, bands at 1 k-point): 22 s (60 k-points) and 35 s (64 k-points) on 4 vCPUs (AMD EPYC).", "HSE06 single point (12 atoms, 60 k-points): 36 s on 16 vCPUs (AMD EPYC).", "HSE06 single point, 3 runs (cell with vacuum): from 11 min (24 atoms, 9 k-points) to 19 min (36 atoms, 6 k-points) on 16 vCPUs (AMD EPYC), summing to 40 min.", "Together these used 19 vCPU-hours.", "These runs were for 3 cuts of its faces together."]}}